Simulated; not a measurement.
{"formula": "SrSnF6", "space_group": "Fm-3m", "property": "large polarons", "method": {"name": "r²SCAN, by Fröhlich's model and Feynman's solution of it, from the band masses, the Born charges and the vibrations at Γ", "program": "dft", "known_error": "In our tests on six simple semiconductors and halides, the electrons' coupling lay within 20% of the value that follows from measurements in five (listed by Devreese, arXiv:cond-mat/0004497) and was half of it in CuCl (whose measured phonon we took from memory), and holes, edges of d or f bands and compounds of Pb, Bi or Po weren't tested."}, "notes": ["Spin–orbit coupling is left out. Where an edge is made of the levels of Sn, other than s levels, it can change that carrier's mass severalfold, and the other values change with the mass.", "Masses are in electron masses, at the polar phonons' energy from each band edge, and α is the Fröhlich coupling. The model leaves out short-range forces, which can trap a carrier whatever its α.", "The remaining notes are on the crystal's structure and ground state.", "The gap of a halide in r²SCAN is typically 25 to 35% too narrow, by our tests."], "caution": "Some of these results are doubtful; see the notes after them.", "structure": {"cell": {"a": 8.756}, "sites": [["Sr", "4a", 0, 0, 0], ["Sn", "4b", 0.5, 0.5, 0.5], ["F", "24e", 0.275, 0, 0]], "relaxed_in": "r²SCAN", "starting_structure": "a calculated one, made by putting other elements into a structure from the Materials Project or the Crystallography Open Database and relaxing it with the learned potential PET-OMat"}, "values": {"electron_frohlich_coupling": null, "electron_polaron_binding_meV": null, "electron_polaron_mass_m_e": null, "hole_frohlich_coupling": null, "hole_polaron_binding_meV": null, "hole_polaron_mass_m_e": null, "mean_longitudinal_polar_phonon_meV": null}, "ground_state": {"method": "r²SCAN", "program": "dft", "energy_above_hull_meV_per_atom": 16, "magnetic_order": "none"}, "notes_on_the_results": {"notes": ["A vibration at Γ is too near zero to tell whether the crystal would distort. It lies at 13i cm⁻¹, and its kinetic energy is 100% F.", "ε∞ is 1.79. What follows is for the undistorted crystal, and leaves out any vibration that stays imaginary with the long wave's own field. By the others, 1/ε∞ − 1/ε₀, as a mean over directions, is 0.324. The longitudinal polar modes that screen most lie between 25 and 77 meV. One mean stands for them only roughly. Of all this, only ε∞ counts as a value.", "Electrons, at Γ: the conductivity mass is 0.72, and α uses ⟨√m⟩² = 0.72. Summed over the polar modes, α is 5.27, and with a mean phonon of 39 meV the length √(ħ/2mω) is 11.6 Å. The polaron is bound by 225 meV, and its mass is 3.2. None of these numbers for the electrons counts as a value, since the crystal may distort.", "Holes, at Γ: the conductivity mass is 6.8, and α uses ⟨√m⟩² = 8.9, over 3 bands. Summed over the polar modes, α is 18.55, and with a mean phonon of 39 meV the length √(ħ/2mω) is 3.3 Å. The polaron is bound by 1550 meV, and its mass is 22000. With the band's anisotropy, the coupling is taken to add to the polaron's mass as α = 20.79 would in a round band. The bands' mixing, which is left out, would make the polaron heavier. By direction and band, the masses run from about 4.1 to 110 or more, so one mass stands for them only roughly. The polaron's binding and mass are unsure, since so strongly coupled a carrier may well trap itself and hop, which a large polaron's model doesn't describe. None of these numbers for the holes counts as a value, since the crystal may distort.", "The remaining notes are on the crystal's structure and ground state.", "The crystal lies 16 meV per atom above another structure of this formula, one from our own calculations in space group P4_2/m."]}, "run_times": {"this_property": ["r²SCAN DFPT Γ-point phonons, permittivity and Born charges with their ground state (8 atoms, 4×4×4 k-mesh, further k-points of its own for the field's response): 36 s on 4 vCPUs (AMD EPYC).", "r²SCAN single point with band energies (8 atoms, 4×4×4 k-mesh, bands at 49 k-points): 9 s on 4 vCPUs (AMD EPYC).", "Together these used 3.0 vCPU-minutes."]}}